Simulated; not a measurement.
{"formula": "Be5Te3Se2", "space_group": "I-4m2", "property": "point defect", "of": {"defect": "F on Te's site", "site": ["Te", "4f", 0, 0.5, 0.6437]}, "method": {"name": "r²SCAN supercell at one k-point, searched from several starting structures in PBEsol, corrected for its size, and set against HSE06's band edges", "program": "VASP 6.6.1, with our DFT code for the band edges and the permittivity, and pydefect 0.10.1 for the correction"}, "notes": ["F₂ is taken as no richer than at 1000 K and 1 bar, and all else is at 0 K.", "The remaining notes are on the crystal's structure and ground state.", "The gap in r²SCAN is typically 20 to 30% too narrow, by our tests.", "With spin–orbit coupling a gap in r²SCAN is usually too narrow, so it needn't be nearer the real one than the gap without."], "caution": "Some of these results are doubtful; see the notes after them.", "values": {"host_band_gap_eV": 2.66, "stable_charges": [1, 0, -1], "transition_levels": [{"charges": "+1/0", "above_valence_band_eV": 1.78, "below_conduction_band_eV": 0.87}, {"charges": "0/-1", "above_valence_band_eV": 1.88, "below_conduction_band_eV": 0.78}], "formation_energy_with_fermi_level_at_valence_band_top_eV": {"+1": 1.05, "0": 2.84, "-1": 4.71}, "formation_energy_with_fermi_level_in_mid_gap_eV": 2.38, "growth_for_these_energies": {"favours_the_defect": "most", "chemical_potentials_from_elements_at_0_K_eV": {"F": -5.25, "Te": -0.93}, "in_equilibrium_with": ["the phases into which the crystal would decompose, in its place", "elemental Be", "solid BeTe from the Materials Project", "solid BeF₂ from the Materials Project"]}, "unpaired_electrons": {"+1": 0, "0": 1, "-1": 0}, "capture_of_a_carrier": {"charge_before": 0, "captures": "hole", "zero_phonon_line_eV": 1.78, "relaxation_energy_eV": 0.64, "mean_phonon_energy_meV": 40, "huang_rhys_factor": 16.2, "classical_barrier_to_nonradiative_capture_eV": 0.51, "emission_peak_if_radiative_eV": 1.14, "emission_width_at_300_K_eV": 0.47}}, "structure": {"cell": {"a": 3.871, "c": 27.197}, "sites": [["Be", "2a", 0, 0, 0], ["Be", "4e", 0, 0, 0.1968], ["Be", "4e", 0, 0, 0.4098], ["Te", "2c", 0, 0.5, 0.25], ["Te", "4f", 0, 0.5, 0.6437], ["Se", "4f", 0, 0.5, 0.0451]], "relaxed_in": "r²SCAN", "starting_structure": "a calculated one, made by putting other elements into a structure from the Materials Project or the Crystallography Open Database and relaxing it with the learned potential PET-OMat"}, "ground_state": {"method": "r²SCAN", "program": "our DFT code", "energy_above_hull_meV_per_atom": 34, "magnetic_order": "none"}, "notes_on_the_results": {"notes": ["Charges from +1 to −1 were calculated, in a supercell of 90 atoms whose images lie 11.6 Å apart. There, at one mean-value k-point, away from Γ, VASP relaxed 13 defect structures with PBEsol, and then, with r²SCAN, the best at each charge that the defect held. A relaxation stops, often at its first step in the second functional, once it is predicted to gain under 4 meV more in the first or 8 meV in the second, and that gain is counted. One that runs out of steps may have up to 50 meV left. The size correction (after Kumagai and Oba) uses a static permittivity of 8.0 to 8.2 by axis. Of two sites it is on the one that is lowest at a charge of +1, by 0.21 eV in PBEsol. Its other charges were started only there, and on another site its levels may differ.", "Aligned by the mean electrostatic potential, HSE06's valence-band top lies 0.30 eV below r²SCAN's, and its conduction-band bottom 0.03 eV above r²SCAN's, whose gap is 2.33 eV with the supercell's settings. These values leave out spin–orbit coupling, which narrows the ground state's gap by 0.27 eV. Unless it is said below, a deep level stays put while those edges move, so its depth changes by that edge's shift.", "At a charge of +1, it has 2 Be at 1.62 Å, where Te had 4 Be at 2.42 Å (of which 2 Be are now 3.66 Å away), and lies 1.1 Å off the site. At a charge of 0, with one unpaired electron and 64% of the atoms' spin on two Be, it has 2 Be at 1.61 Å, where Te had 4 Be at 2.42 Å (of which 2 Be are now 3.34 Å away), and lies 1.2 Å off the site. At a charge of −1, it has 2 Be at 1.59 Å, where Te had 4 Be at 2.42 Å (of which 2 Be are now 3.11 Å away), and lies 1.3 Å off the site, and 2 Be atoms have moved 0.8 Å off their sites.", "These energies put the crystal 34 meV per atom above its competing phases of other formulas, so it is taken as level with them, which narrows the chemical potentials' range or fixes them.", "At a charge of 0 the defect can capture a hole from the valence-band top, which frees 1.78 eV. The atoms then move, by 2.4 amu^½ Å in mass-weighted distance, and give 0.64 eV to phonons, so the emission peaks at 1.14 eV. Of that relaxation, 0.06 eV is the correction for the cell's size, mostly for the ions' polarisation beyond it. The motion and its forces are only those within the cell. By the forces that set off that motion, the phonons' mean energy is 40 meV, and so the Huang–Rhys factor is 16. That makes the band 0.38 eV wide at half its height in the cold, and 0.47 eV at 300 K. The two states' parabolas cross 0.51 eV up, which is the classical barrier to capture without light. Any error in HSE06's gap passes into these energies. Stiff modes rule the phonons' mean energy, so the Huang–Rhys factor is a lower bound. In our tests in GaN, this method's emission peaks were 0.15 to 0.9 eV too low.", "The charge 0 is stable by only 0.05 eV, which is within this method's error, so it may not be stable at all. Only the nearest neighbours are listed, so longer bonds may be left out. HSE06 often makes so wide a gap too narrow, by a few tenths of an eV or, in the widest, by over 2 eV, so levels may lie further from one edge or both than is given, and one just inside the true gap may be missed. The edges' error also passes into the formation energies of charged states, and of those with a shallow or localised carrier."], "on_the_method": {"known_error": "Twenty donors' levels were 0.15 eV from measured ones on average, but the seven deeper than 0.1 eV were 0.4 off and the worst 1.4; formation energies were 0.5 eV off for Schottky and Frenkel pairs, nearly all in halides, and a like calculation of neutral oxygen vacancies was 0.8 eV off."}}, "run_times": {"this_property": ["Our DFT code, r²SCAN single point (10 atoms, 49 k-points): 9 s on 4 vCPUs (AMD EPYC).", "Our DFT code, HSE06 single point with band energies (10 atoms, 49 k-points, bands at 3 k-points): 67 s on 16 vCPUs (AMD EPYC).", "Our DFT code, r²SCAN single point with band energies (10 atoms, 144 k-points, bands at 4 k-points): 11 s on 4 vCPUs (AMD EPYC).", "Our DFT code, r²SCAN DFPT Γ-point phonons, permittivity and Born charges with their ground state (10 atoms, 81 k-points, further k-points of its own for the field's response): 34 s on 16 vCPUs (AMD EPYC).", "pydefect, finite-size charge corrections, 13 runs: 2 to 4 s each on 4 vCPUs, summing to 36 s.", "Its runs, timed or not, include those on the perfect crystal, and any on an element, but not those behind its hull of competing phases."]}}